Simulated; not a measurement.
{"formula": "VRh2Pt6", "space_group": "C2/m", "property": "magnetic ground state among collinear orders", "method": {"name": "r²SCAN", "program": "dft", "known_error": "On metals of V to Ni other than oxides and halides in our tests, it told rightly whether a magnet has a net moment or is an antiferromagnet in 82 of 96, made strong magnets' net moments 14% too large on average, and gave moments to 13 of 22 that have no magnetic order. Its competing phases and elements may have used any of our builds. Put on one zero, their energies agreed within 0.13 meV per atom in nine of ten, but about one magnetic run in fifty ended in another state."}, "notes": ["The moments are spins alone, and a site's is that within a sphere whose radius is about 0.4 of its atom's shortest bond.", "A label such as Pt1 counts that element's sites, in the structure's order.", "The values with spin–orbit coupling rest on a further run, with no atom moved and the spins started along c. All the others leave it out.", "Moments that are too large can reverse the polarisation's sign, as they do in iron.", "In our tests r²SCAN made most magnetic metals' net moments too large, a few by over half. A weak moment can be several times too large, and even a large one may not be real."], "caution": "Some of these results are doubtful; see the notes after them.", "values": {"magnetic_order": "ferrimagnetic", "kind_of_order_is_decided_in_this_method": true, "net_moment_μB_per_formula_unit": 1.2, "magnetisation_T": 0.11, "site_moments_μB": {"V": -0.81, "Rh": 0.58, "Pt1": 0.18, "Pt2": 0.2, "Pt3": 0.13}, "spin_polarisation_at_fermi_level_percent": -12, "with_spin_orbit": {"sizes_of_spin_moments_μB": {"V": 0.7, "Rh": 0.46, "Pt": 0.13}, "net_spin_moment_μB_per_formula_unit": 0.9}, "without_it_on_the_same_k_points": {"sizes_of_spin_moments_μB": {"V": 0.83, "Rh": 0.63, "Pt": 0.19}, "net_spin_moment_μB_per_formula_unit": 1.41}, "list_of_orders": [{"order": "the ground state's order (spins opposed in all of the Rh–V pairs at 2.67 Å)", "energy_meV_per_magnetic_atom": -6.2}, {"order": "no moments", "energy_meV_per_magnetic_atom": 0}]}, "structure": {"cell": {"a": 8.742, "b": 3.856, "c": 8.274, "beta": 108.66}, "sites": [["V", "2a", 0, 0, 0], ["Rh", "4i", 0.3435, 0, 0.787], ["Pt", "4i", 0.0049, 0, 0.6784], ["Pt", "4i", 0.3313, 0, 0.1059], ["Pt", "4i", 0.334, 0, 0.4476]], "relaxed_in": "r²SCAN", "starting_structure": "a calculated one from the Alexandria database"}, "ground_state": {"method": "r²SCAN", "program": "dft", "energy_above_hull_meV_per_atom": 41}, "notes_on_the_results": {"notes": ["By their coarse meshes of k-points, the list's energies can be several meV off.", "The polarisation is averaged over about 0.1 eV, and is negative since it favours the minority spin.", "Spins are opposed in all of the Rh–V pairs at 2.67 Å and in none of the Rh–Rh pairs at 3.71 Å. DFT often gives a metal weak moments that the real one lacks, so this one's may not be real.", "This is the lowest state found from 16 collinear starts. The list's distances and energies, per V or Rh atom, are from rougher runs with fewer k-points, on the structure relaxed from parallel spins. With the two compared states relaxed and with the full k-points, this state lies 6.3 meV per V or Rh atom below the state without moments."]}}